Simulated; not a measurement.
{"formula": "Mg5Ga6", "space_group": "Cmmm", "property": "orbital make-up of the electronic states", "method": {"name": "r²SCAN, with Löwdin's projections of the states", "program": "our DFT code", "known_error": "In our tests on 61 crystals, our DFT code and VASP agreed within 0.05 eV on a centre and 1 point on a share nine times in ten, but another choice of orbitals often changes a share by 10 to 60% of itself, and typically moves a centre by 0.1 eV, or by 0.3 for an early metal's d and 0.7 for a metal's p."}, "notes": ["Our DFT code projects the states on free atoms' orbitals, made orthogonal by Löwdin's method, and our own script averages over energy, so counts and shares are approximate.", "A shell's centre is the mean energy of the middle 80% of its filled states, over all its element's atoms, and its marks are the means around their 10% and 90% points. Its count includes its share of the bonds, so a formally empty shell has one too.", "Energies are from the Fermi level, and states are counted down to −17 eV. A shell may have gaps between its marks, so its centre is a mean and needn't be a level. Weight in a distant band can pull a mark far out, and the centre too.", "Densities of states are of both spins, and are converged to about 5%, except beside narrow peaks and in dips. Those at the Fermi level are averaged over about 0.1 eV, so beside a steep edge they take in its tail.", "The rest of the states lies in shells that aren't named, such as most elements' outer s, or in no orbital, as between the atoms. Most metals' empty p shells aren't projected on, so their neighbours' counts and shares take in part of that weight."], "caution": "The crystal's structure or ground state is in some doubt; see the notes after the results.", "values": {"filled_shells": {"Ga 4s": {"electrons_per_atom": 1.3, "centre_eV": -6.69, "lower_mark_eV": -9.6, "upper_mark_eV": -2.3}, "Ga 4p": {"electrons_per_atom": 2.9, "centre_eV": -3.01, "lower_mark_eV": -7.3, "upper_mark_eV": -0.6}}, "states_at_the_fermi_level_per_eV_per_atom": 0.26, "mean_states_per_eV_per_atom_in_ranges_from_the_fermi_level": {"−1.5 to 0 eV": 0.36, "−0.3 to 0 eV": 0.27, "0 to 0.3 eV": 0.25, "0 to 1.5 eV": 0.28}, "shares_at_the_fermi_level_percent": {"Ga 4p": 81, "Ga 4s": 6, "the rest": 13}, "states_at_the_fermi_level_per_eV_per_atom_of_its_element": {"Ga 4s": 0.028, "Ga 4p": 0.38}}, "structure": {"cell": {"a": 4.116, "b": 26.848, "c": 3.917}, "sites": [["Mg", "2a", 0, 0, 0], ["Mg", "4i", 0, 0.3782, 0], ["Mg", "4j", 0, 0.1979, 0.5], ["Ga", "4i", 0, 0.2772, 0], ["Ga", "4j", 0, 0.0956, 0.5], ["Ga", "4j", 0, 0.4553, 0.5]], "relaxed_in": "r²SCAN", "starting_structure": "a calculated one from the Alexandria database"}, "ground_state": {"method": "r²SCAN", "program": "our DFT code", "energy_above_hull_meV_per_atom": 31, "magnetic_order": "none"}, "notes_on_the_results": {"notes": ["Within 1.5 eV of the Fermi level the density of states, per eV and atom and averaged over about 0.1 eV, is highest (0.45) at −1.15 eV. Within 1.5 eV of the Fermi level it is lowest (0.25) at +0.10 eV.", "The remaining notes are on the crystal's structure and ground state.", "The crystal's relaxation moved far from the starting structure.", "Learned potentials relaxed some other structures of this formula and put them higher, and DFT didn't calculate them, so one may still be lower."]}, "run_times": {"this_property": ["Our DFT code, r²SCAN single point with density of states (11 atoms, 9×9×9 k-mesh, 4,352-point k-mesh for the density of states): 58 s on 16 vCPUs (AMD EPYC)."]}}